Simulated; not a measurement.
{"formula": "Sr2OClF", "space_group": "C2/m", "property": "effective masses", "method": {"name": "r²SCAN without spin–orbit coupling or phonons, as the bare bands' conductivity masses, averaged over each edge's carriers at 300 K", "program": "The DFT code and BoltzTraP2 26.3.1", "known_error": "We have no test on bands as narrow as its holes', whose masses depend strongly on the functional, and whose real carriers often hop as small polarons, while in our tests the electrons' masses of 12 semiconductors were 8% off HSE06's."}, "notes": ["A carrier's mass is the harmonic mean over directions.", "The distance to the next band is the least at one k-point, among the states within 0.1 eV of the edge.", "Values are capped at 50 mₑ. A heavier mass is only rough, and the interpolation's noise can make it far too light.", "Coordinates of k are in the reciprocal axes of the conventional cell.", "The remaining notes are on the crystal's structure and ground state.", "The gap in r²SCAN is typically 20 to 30% too narrow, by our tests."], "structure": {"cell": {"a": 13.879, "b": 4.126, "c": 10.003, "beta": 129.05}, "sites": [["Sr", "4i", 0.0693, 0, 0.3198], ["Sr", "4i", 0.3191, 0, 0.9344], ["O", "4i", 0.1344, 0, 0.9105], ["Cl", "4i", 0.3224, 0, 0.3936], ["F", "4i", 0.4315, 0, 0.8083]], "relaxed_in": "r²SCAN", "starting_structure": "a calculated one from the Alexandria database"}, "values": {"electron_mass_mₑ": 0.5, "electron_masses_by_direction_mₑ": {"at 12° from a": 0.45, "along b": 0.51, "at 12° from the normal to the ab plane": 0.55}, "electron_density_of_states_mass_mₑ": 0.49, "effective_density_of_conduction_states_at_300_K_per_cm3": 8.7e+18, "conduction_bottom_at": "Γ", "distance_to_the_next_conduction_band_eV": 1.72, "hole_mass_mₑ": 8.4, "hole_masses_by_direction_mₑ": {"along b": 3.3, "along a": 27, "normal to the ab plane": "over 50"}, "hole_density_of_states_mass_mₑ": 13, "effective_density_of_valence_states_at_300_K_per_cm3": 1.1e+21, "valence_top_at": "near k = (1, 0.42, −0.5)", "distance_to_the_next_valence_band_eV": 0.0}, "ground_state": {"method": "r²SCAN", "program": "dft", "energy_above_hull_meV_per_atom": 76, "magnetic_order": "none"}, "notes_on_the_results": {"notes": ["Holes, whose edge lies at a point near k = (1, 0.42, −0.5): 3.30 mₑ along b, 26.6 along a and 56 normal to the ab plane, with a harmonic mean of 8.36. Their density-of-states mass, with all bands and valleys, is 12.7 mₑ. At the edge's own wavevector, the next band lies 0.11 eV lower. Among the states within 0.1 eV of the edge, that vertical distance falls to zero."]}, "run_times": {"this_property": ["r²SCAN single point with band energies, 2 runs (10 atoms, 48 k-points): 12 s (bands at 1 k-point) and 24 s (bands at 73 k-points) on 4 vCPUs (Intel Xeon).", "r²SCAN single point with band energies, 4 runs (10 atoms, 48 k-points): from 5 s (bands at 295 k-points) to 11 s (bands at 320 k-points) on 16 vCPUs, summing to 35 s.", "BoltzTraP2, band interpolation and Boltzmann transport (10 atoms, 6 bands, 588 irreducible k-points): 9 s on 4 vCPUs (AMD EPYC).", "Together these used 12 vCPU-minutes."]}}